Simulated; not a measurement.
{"step": "CH3CH2I* → C2H5* + I*", "covered_by": "C6H6*, 3 in the cell, or 1.7 a nm²", "abbreviations": {"C6H6": "benzene, C6H6"}, "face": "Mo(110)", "about": "Part of a network of reactions for the thermal atomic layer deposition of Mo on itself. The slab was cut from the crystal at rev-vdW-DF2's lattice (a = 3.149 Å), and is 6.7 Å thick, with its lowest 50% of atoms held. In rev-vdW-DF2's tests of this slab with Cl, CO and an adatom, a finer k-mesh than the energies' moved an energy of adsorption by up to 0.03 eV (1.5%), a wider cell (where the site was the same) by 0.02 eV (0.8%), and more held layers by 0.02 eV (0.9%), where the percentages are of those energies' mean size. ", "method": "Plane-wave PAW DFT in our DFT code. rev-vdW-DF2 made the structures and vibrations, from starts that learned potentials proposed, and r²SCAN+rVV10, optB88-vdW and RPBE are single points on those structures. optB88-vdW is close kin to rev-vdW-DF2, so their agreement shows little. RPBE has no dispersion, so it binds large fragments too weakly, to the slab and to each other. A star marks what is adsorbed. Energies are electronic, with no zero-point energy unless they say so. PET-MAD ran with D3 dispersion. The slab is Mo100, with its lowest 50 atoms held, in a cell of 1.75 nm² by 25 Å, with a dipole correction. Its k-mesh is 2×2 shifted for structures and 3×3 for energies, which are extrapolated from a Gaussian smearing of 0.2 eV. Each energy had a search for lower electronic states. rev-vdW-DF2's also tested for a magnet, and the other methods have spin only where it found one. In a bond or a structure the slab's atoms are marked (s) and the layer's (l), and z is from the slab's highest atom under the layer alone. Atoms count as bonded within 1.22 times the sum of their covalent radii plus 0.1 Å, and hollows of different stacking aren't told apart. Wavenumbers are with the slab held still, so by the reduced mass the stretch of a bond to one of its atoms is too low, by up to about half where that atom is much the lighter. The layer is held still too, so the stretch of a heavy atom's bond to one of its light atoms can be several times too low. The layer's copies are spectators, and whatever the equation names is added to them. Every structure has that same count, which stay whole on the slab but are arranged anew, and its energy is taken against the layer alone, as its own search arranged it, which needn't be the lowest way. What is added can squeeze the spectators into the rest of a small cell, which can cost more than on a wide face at this coverage. Only a metal atom that is added, bare or in a complex, may bond to spectators, and not if one of its ligands is their like. Any other bond to one counts as another species, and so as another step. Whether such a layer would form, or last at a process's temperature, isn't tested here. Each reactant and product is at its lowest found, in a cell of its own with the whole layer.", "the_layer_alone_in_rev-vdW-DF2": {"copies_by_their_bonds": {"C to 1 Mo (×3); C to 2 Mo (×2); C to 3 Mo": 3}}, "search": "The learned potential PET-MAD began 18 scans and 40 guesses with the bonds half made, tried tops in 112 further arrangements of the spectators, and refined the lowest. DFT tried 4 of its lowest paths, and a lower one may exist. Moves between sites, of the spectators too, are taken to be faster than the step.", "known_errors": ["Against 15 barriers of small molecules on Ru, Rh, Ir and NiAl, derived from measurements (three are those of functionals that match molecular beams, one of them RPBE), the mean absolute error was 0.41 eV (46% of the mean size) in rev-vdW-DF2, 0.50 (55%) in r²SCAN+rVV10, 0.35 (39%) in optB88-vdW and 0.16 (18%) in RPBE. On average rev-vdW-DF2 put the 7 from the gas 0.56 eV (77%) too low, the 5 splittings on the surface 0.29 eV (31%) too low and the 3 recombinations 0.28 eV (22%) too high. In rev-vdW-DF2, 29 differences between them of over 0.2 eV (0.87 on average) were 58% off, and 86% had the right sign. So rev-vdW-DF2 missed our pass mark (0.2 eV and 25%, with differences under 50% off and 85% right in sign). RPBE met it. Trends between faces are barely tested. No measured case had a halogen, a precursor or a large ligand, or was on Mo or a silicide.", "That check is of clean faces. Among spectators only two values were checked, water's binding among O on Ru and CO's barrier to burning among O on Rh (with 0.44 of a layer, against the measured 0.5), and the mean absolute error was 0.18 eV (20% of the mean size) in rev-vdW-DF2, 0.33 (37%) in r²SCAN+rVV10, 0.18 (21%) in optB88-vdW and 0.27 (30%) in RPBE. These are too few for a pass.", "A lower arrangement may exist. A fragment that is no step's reactant has seldom had such a start.", "Of 161 random states and tops on covered faces, a search twice as long from another seed found one lower by over 0.1 eV for 29 (18%), by 1.12 eV at most, and only a higher one for 25. It found one for 1 of the 2 that had none.", "In 14 random cases with no spin in the narrower cells, VASP's r²SCAN+rVV10 gave the saddles' heights over their two ends within 0.008 eV of this program's on average (1.0% of their mean size), and 0.04 eV at worst."], "outcome": "The top is a saddle that was converged on DFT's forces, with a negative curvature along its mode. DFT relaxations from its two sides gave the structures before and after it. Those could stop at 0.05 eV/Å, so either may be a shelf and no true minimum.", "top_above_the_reactants_eV": {"covered": {"rev-vdW-DF2": 0.0, "r²SCAN+rVV10": -0.02, "optB88-vdW": 0.01, "RPBE": 0.14, "range": "0.16 eV, of values near zero (0.03 eV without RPBE)"}, "clean": {"rev-vdW-DF2": 0.25, "r²SCAN+rVV10": 0.24, "optB88-vdW": 0.26, "RPBE": 0.31}}, "top_above_the_free_molecule_eV": {"covered": {"rev-vdW-DF2": -1.3, "r²SCAN+rVV10": -1.43, "optB88-vdW": -1.33, "RPBE": -0.09, "range": "1.34 eV, 129% of their mean size (0.13 eV without RPBE)", "signs": "agree"}, "clean": {"rev-vdW-DF2": -1.16, "r²SCAN+rVV10": -1.31, "optB88-vdW": -1.15, "RPBE": -0.24}}, "top_above_the_products_eV": {"covered": {"rev-vdW-DF2": 2.05, "r²SCAN+rVV10": 2.28, "optB88-vdW": 1.96, "RPBE": 1.76, "range": "0.52 eV, 26% of their mean size (0.32 eV without RPBE)"}, "clean": {"rev-vdW-DF2": 2.32, "r²SCAN+rVV10": 2.55, "optB88-vdW": 2.22, "RPBE": 2.0}}, "reaction_energy_eV": {"covered": {"rev-vdW-DF2": -2.06, "r²SCAN+rVV10": -2.3, "optB88-vdW": -1.95, "RPBE": -1.62, "range": "0.68 eV, 34% of their mean size (0.35 eV without RPBE)", "signs": "agree"}, "clean": {"rev-vdW-DF2": -2.07, "r²SCAN+rVV10": -2.31, "optB88-vdW": -1.96, "RPBE": -1.69}}, "rise_of_the_top_from_the_clean_face_eV": {"rev-vdW-DF2": -0.14, "r²SCAN+rVV10": -0.12, "optB88-vdW": -0.18, "RPBE": 0.15, "range": "0.33 eV, 224% of their mean size (0.06 eV without RPBE)", "signs": "differ, but only by RPBE's"}, "rates": {"about": "By transition-state theory, at kT/h over the highest in free energy of the top and the two sides, with no tunnelling, diffusion or count of equivalent paths. Where two fragments meet, a constant is per site, and is to be multiplied by both coverages. The adsorbate's atoms vibrate harmonically on a rigid slab, with imaginary modes and those under 50 cm⁻¹ raised to that, which understates the entropy of what is loosely bound. They leave out the layer's own vibrations and the entropy of its arrangements.", "°C": [200, 300, 400], "forward": {"rev-vdW-DF2_zero_point_change_to_the_top_eV": -0.07, "rev-vdW-DF2_prefactor_over_the_top_at_300_°C_per_s": "1.9e+12", "log10_rate_constant_per_s": {"rev-vdW-DF2": [13.0, 13.0, 12.9], "r²SCAN+rVV10": [13.0, 13.1, 13.0], "optB88-vdW": [13.0, 12.9, 12.8], "RPBE": [11.5, 11.7, 11.8], "range": [1.5, 1.4, 1.2], "range_without_RPBE": [0.0, 0.2, 0.2]}}, "backward": {"rev-vdW-DF2_zero_point_change_to_the_top_eV": -0.03, "rev-vdW-DF2_prefactor_over_the_top_at_300_°C_per_s": "3.3e+13", "log10_rate_constant_per_s": {"rev-vdW-DF2": [-8.2, -4.3, -1.6], "r²SCAN+rVV10": [-10.8, -6.3, -3.3], "optB88-vdW": [-7.2, -3.5, -0.9], "RPBE": [-5.1, -1.8, 0.6], "range": [5.7, 4.5, 3.9], "range_without_RPBE": [3.6, 2.8, 2.4]}}, "from_the_gas": {"about": "Of an ideal gas that is trapped at every collision, and then either leaves or takes this step, on 15 sites a nm². It assumes a free way to where the path begins, which may be a ready hole in the layer, so the real chance may be orders of magnitude lower.", "collisions_per_site_and_s_at_10_Pa": [6500.0, 5900.0, 5400.0], "log10_chance_per_collision_if_the_way_in_is_free": {"rev-vdW-DF2": [0.0, 0.0, 0.0], "r²SCAN+rVV10": [0.0, 0.0, 0.0], "optB88-vdW": [0.0, 0.0, 0.0], "RPBE": [-2.4, -2.6, -2.6], "range": [2.4, 2.6, 2.6], "range_without_RPBE": [0.0, 0.0, 0.0]}}}, "in_rev-vdW-DF2": {"apart": {"CH3CH2I*": "I to 3 Mo", "C2H5*": "C to 3 Mo; H to 1 Mo (×2); C to 1 Mo", "I*": "I to 3 Mo"}, "along_the_path": {"before": {"eV_against_the_top_on_the_structures_mesh": 0.0, "parting_C5–I8_Å": 2.52, "bonded": "I to 3 Mo"}, "top": {"eV_against_the_top_on_the_structures_mesh": 0.0, "parting_C5–I8_Å": 2.67, "bonded": "I to 3 Mo"}, "after": {"eV_against_the_top_on_the_structures_mesh": -1.19, "parting_C5–I8_Å": 4.68, "bonded": "H to 3 Mo; I to 3 Mo"}}, "at_the_top": {"bonds_to_the_slab_Å": {"I8–Mo(s)": [2.8, 2.83, 3.02]}, "own_bonds_Å": {"C1–H2": 1.1, "C1–H3": 1.18, "C1–H4": 1.1, "C1–C5": 1.46, "C5–H6": 1.09, "C5–H7": 1.09}, "bader_charge_e": -0.45, "bader_charges_e": {"C1": -0.01, "H2": -0.0, "H3": -0.05, "H4": 0.01, "C5": -0.12, "H6": 0.01, "H7": 0.02, "I8": -0.29}, "work_function_eV": {"the_layer_alone": 3.73, "with_it": 3.66}, "wavenumbers_cm-1": "29i 57 65 67 100 119 135 265 314 559 728 841 962 1068 1156 1238 1380 1395 1425 2076 2933 2996 3042 3129", "to_the_nearest_spectators_Å": ["H2–H(l) 2.21", "H4–H(l) 2.42", "I8–H(l) 3.53"], "structure_Å": "C1 0.00 0.00 3.00; H2 0.68 -0.82 2.74; H3 -0.43 0.38 1.98; H4 -0.90 -0.40 3.49; C5 0.65 1.06 3.77; H6 1.74 1.07 3.85; H7 0.12 1.51 4.61; I8 0.52 3.23 2.20; Mo(s) -0.87 2.44 -0.10; Mo(s) 1.93 2.41 -0.12; Mo(s) 1.00 5.02 -0.18; H(l) 1.26 -2.86 2.12; H(l) -2.92 -1.26 2.48; H(l) 4.00 2.90 2.66"}}, "notes": ["Some of the clean face's values are from a cell of another width.", "Past the top further bonds part, to give C2H4* + H* + I*, so the path doesn't end at the equation's products."], "doubts": ["The barrier to getting through the layer from the gas has no estimate here, and may be what limits this step."], "run_times": ["a search for a fragment's layers with the learned potential PET-MAD (172 atoms): 2,164 s on 16 vCPUs (Intel Xeon).", "anneals by molecular dynamics, and relaxations with a learned potential, and not DFT (136 atoms): 90 s on one shared H100.", "relaxations with a learned potential, and not DFT (136 atoms): 2 s on one shared H100.", "rev-vdW-DF2 relaxation of a slab in our DFT code, 4 runs (136 atoms): 226 to 452 s each on 16 vCPUs (AMD EPYC).", "rev-vdW-DF2 single point on a slab in our DFT code, with a search for lower electronic states, 3 runs (136 to 144 atoms): 68 to 990 s each on 16 vCPUs (AMD EPYC).", "a search for a fragment's poses with the learned potential PET-MAD (108 atoms): 541 s on 16 vCPUs (AMD EPYC).", "a search for a step's saddles with the learned potential PET-MAD, 2 runs (108 to 144 atoms): 1,300 to 2,593 s each on 16 vCPUs (AMD EPYC, Intel Xeon).", "a search for a fragment's poses among spectators with the learned potential PET-MAD (144 atoms): 536 s on 16 vCPUs (AMD EPYC).", "rev-vdW-DF2 search for a saddle and its ends in our DFT code, with the learned potential PET-MAD choosing the steps (144 atoms): 9,160 s on 16 vCPUs (Intel Xeon).", "r²SCAN+rVV10 single point on a slab in our DFT code, with a search for lower electronic states, 2 runs (136 to 144 atoms): 278 to 320 s each on 16 vCPUs (AMD EPYC).", "optB88-vdW single point on a slab in our DFT code, with a search for lower electronic states, 2 runs (136 to 144 atoms): 112 to 221 s each on 16 vCPUs (AMD EPYC, Intel Xeon).", "RPBE single point on a slab in our DFT code, with a search for lower electronic states, 2 runs (136 to 144 atoms): 104 to 126 s each on 16 vCPUs (AMD EPYC).", "rev-vdW-DF2 force constants of an adsorbate by finite differences in our DFT code, 2 runs (144 atoms): 1,102 to 1,785 s each on 16 vCPUs (AMD EPYC, Intel Xeon)."]}